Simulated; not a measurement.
{"material": "amorphous SiO₂/largely crystalline HfO₂ with an oxide layer of 75% In and 25% Sr", "family": "dipole layers between amorphous silica and largely crystalline hafnia", "design": {"dopant": "In", "codopant": "Sr", "share": 25}, "added_cations_1e14_per_cm2": {"In": 5.44, "Sr": 1.81}, "method": "Learned potentials made this structure. NEP89 quenched the two films, and PET-MAD relaxed them, and then, with every mass set to 25 u, melted the middle of the stack at 5000 K, held it at 3200 K for 4.5 ps, cooled it to 1400 K in 9 ps and then to 100 K, and relaxed it. r²SCAN at 500 eV (PAW, Γ point, dipole correction) then relaxed it for up to 12 steps, towards 0.12 eV/Å. Atoms tagged 0 stayed where the potentials put them, and those tagged 2 moved as one body. The undoped stacks' and crystalline oxides' values were calculated beforehand in the DFT code, with the same PAW files. A threshold shift is the vacuum step of a blank, which is the same stack with a layer of HfO₂, less this stack's.", "check_against_measurements": "This method missed its check: for six elements, differences between mean shifts were 0.32 V off, where 0.25 was allowed and predicting no change gives 0.44. That supports a large change's direction, and not its size. The other quantities are unchecked. No measured shift was compared for In. Measured with Sr alone, in other stacks: the most negative of five caps of unknown dose (Kirsch et al., Applied Physics Letters, 2008), whose shifts were 0.25 to 0.6 V in size (Sivasubramani et al., VLSI Symposium 2007).", "limits": "There is no silicon channel, gate metal or fixed charge, and the layer was put at the interface by hand. The potentials have no explicit long-range electrostatics. PET-MAD's energies favour large dipoles more than r²SCAN's do, so it probably exaggerates differences between layers. The slab's free faces can set its gap. The melt's height is fixed by an assumed volume for each oxide, which the added thickness mostly repeats.", "note": "This is one small glass. Its step scatters from glass to glass by 0.6 to 1.2 V, depending on the layer, so only the mean of many is a prediction. A state's shares are as the DFT code divides it among the atoms, and another division would give other shares.", "zero_of_the_shifts": "The blank only adds HfO₂ to HfO₂, which should shift nothing, yet its vacuum step lies 0.26 ± 0.05 V from that of the stack with no layer, for an unknown cause. So the zero of these shifts is unsure by about that much, and those from the blank were mostly more negative than the measured ones.", "threshold_shift_of_all_cells_V": {"mean": -0.549, "standard_error": 0.076, "cells": 127, "mean_from_the_stack_with_no_layer": -0.278}, "r2SCAN": {"vacuum_step_hafnia_less_silica_eV": -0.619, "slab_gap_eV": 3.025, "highest_filled_state_shares": {"O": 0.95, "Si": 0.0, "Hf": 0.04, "In": 0.01, "Sr": 0.0}, "lowest_empty_state_shares": {"O": 0.57, "Si": 0.02, "Hf": 0.06, "In": 0.33, "Sr": 0.02}, "threshold_shift_V": -0.657, "largest_force_left_eV_per_angstrom": 0.069, "dopants": {"In": {"effective_coordination_number": 4.46, "oxygen_bond_angstrom": 2.102, "share_of_its_oxygens_on_Si": 0.24, "share_of_its_oxygens_on_Hf": 0.67}, "Sr": {"effective_coordination_number": 5.52, "oxygen_bond_angstrom": 2.595, "share_of_its_oxygens_on_Si": 0.18, "share_of_its_oxygens_on_Hf": 0.64}}, "Si_O_Si_bridges": 46, "oxygens_on_one_Si": 4, "O_O_bonds": 0}, "structure_from_the_learned_potentials": {"cell_angstrom": [10.5, 10.5, 29.0], "elements": "O O O O O O Si O Si Si Si O O O O O Si Si Si O O O O O O Si Si Si O O O Si O O O O Si O O O O Si O O O O Si Si O O Si Si O O Si O O O O O Si Si Si Si O O O Si O O O Si O O Hf O O Hf Hf Hf O O O Hf O O O O Hf O O O Hf O O Hf O O O O Hf O Hf O O Hf O O O O O O Hf Hf Hf O Hf Hf O O O Hf Hf O Hf O O O Hf O Hf O O O O O O O O Hf Hf O O Hf O In O In O In O O O O In O O O In O Sr In Sr", "tags": "0100011001001011101011011001110111101000011011110111000011000001101010102222111211211221221221212221112212222111221111111222111212112121212222111111111111111111111", "positions_angstrom": [[2.609, 7.785, 8.265], [5.834, 5.656, 11.664], [5.663, 5.964, 8.482], [4.306, 8.141, 6.317], [8.296, 1.01, 6.153], [5.731, 0.338, 12.574], [9.749, 0.554, 12.106], [8.242, 5.737, 7.477], [5.286, 4.387, 8.416], [9.149, 3.558, 11.501], [10.488, 8.053, 6.431], [6.395, 3.799, 7.406], [2.034, 3.82, 13.166], [2.153, 3.563, 5.697], [5.458, 3.743, 9.862], [1.508, 9.909, 9.07], [1.268, 4.737, 12.11], [8.825, 5.439, 5.99], [1.295, 8.305, 9.002], [3.838, 4.085, 7.754], [4.695, 1.08, 10.23], [1.717, 6.293, 12.473], [0.274, 1.742, 5.987], [7.562, 3.783, 11.558], [2.546, 10.303, 14.668], [6.728, 1.001, 6.484], [0.624, 3.317, 6.231], [2.151, 10.429, 13.12], [7.559, 6.82, 9.923], [10.034, 0.028, 10.628], [6.477, 1.127, 8.111], [5.714, 0.274, 9.247], [3.484, 5.327, 16.076], [6.894, 10.267, 10.27], [5.136, 2.919, 12.201], [6.797, 8.0, 7.501], [0.644, 3.468, 9.408], [1.538, 8.068, 5.913], [9.853, 0.628, 8.181], [2.889, 5.972, 6.242], [6.051, 10.086, 6.06], [1.217, 7.793, 12.04], [1.17, 1.936, 9.628], [4.785, 4.361, 5.337], [3.192, 0.994, 12.411], [1.507, 4.382, 10.481], [4.651, 1.381, 11.828], [0.413, 0.539, 9.372], [9.567, 6.902, 5.693], [9.598, 3.539, 9.934], [6.892, 9.893, 11.849], [7.061, 6.804, 11.528], [9.976, 4.324, 5.661], [4.895, 9.647, 8.381], [7.15, 6.618, 8.294], [6.222, 2.207, 5.5], [6.397, 6.656, 16.645], [1.038, 7.703, 10.45], [7.487, 4.775, 5.228], [0.604, 3.731, 7.785], [3.409, 4.463, 6.22], [5.507, 8.925, 7.063], [6.265, 3.812, 5.786], [5.988, 4.058, 11.348], [2.352, 8.931, 12.437], [0.049, 7.833, 8.082], [10.125, 4.606, 12.271], [2.859, 7.511, 6.681], [8.081, 6.446, 12.712], [9.984, 9.557, 6.082], [8.332, 10.317, 12.602], [9.77, 0.587, 6.574], [8.8, 3.558, 21.758], [1.807, 8.808, 21.765], [7.051, 10.222, 22.244], [3.551, 1.162, 23.772], [10.453, 2.078, 19.81], [1.87, 8.509, 19.429], [1.624, 3.356, 19.665], [5.302, 2.309, 23.346], [0.47, 4.384, 16.0], [10.133, 1.018, 16.145], [3.556, 8.854, 23.724], [0.006, 0.708, 18.248], [6.996, 10.006, 20.127], [1.804, 6.087, 21.956], [7.053, 6.413, 23.768], [0.07, 9.872, 20.003], [7.052, 4.972, 22.242], [1.803, 3.559, 21.761], [1.666, 4.8, 18.255], [5.305, 3.556, 21.759], [3.552, 10.221, 22.247], [6.525, 0.366, 16.172], [8.802, 8.806, 21.762], [6.396, 8.616, 16.245], [0.054, 6.413, 23.77], [5.301, 0.835, 21.958], [7.053, 1.164, 23.768], [5.378, 4.666, 18.115], [7.24, 5.893, 18.352], [6.994, 7.414, 19.669], [8.801, 2.31, 23.343], [3.554, 3.604, 23.718], [3.784, 7.39, 19.3], [1.805, 7.558, 23.348], [1.803, 0.836, 21.957], [0.052, 1.164, 23.77], [3.554, 6.411, 23.768], [3.575, 4.765, 20.036], [8.812, 7.14, 17.954], [10.445, 4.595, 20.167], [0.052, 10.223, 22.246], [3.553, 4.972, 22.242], [8.944, 8.501, 19.552], [1.766, 9.928, 18.019], [5.207, 3.278, 19.669], [3.419, 5.711, 18.131], [5.184, 1.711, 18.154], [1.637, 2.047, 17.981], [0.203, 7.377, 19.447], [5.303, 7.559, 23.344], [1.803, 2.309, 23.346], [0.052, 8.854, 23.721], [5.334, 8.591, 19.752], [3.428, 2.3, 19.985], [7.148, 4.732, 20.082], [8.802, 0.833, 21.956], [0.125, 6.161, 17.526], [5.301, 8.807, 21.759], [6.998, 0.713, 18.442], [8.658, 1.963, 18.036], [5.303, 6.084, 21.953], [6.989, 2.212, 19.866], [7.05, 8.855, 23.718], [8.811, 4.586, 17.875], [7.053, 3.606, 23.72], [3.605, 9.866, 20.066], [0.05, 3.606, 23.717], [0.052, 4.974, 22.243], [8.803, 7.559, 23.347], [8.803, 6.086, 21.956], [3.955, 2.439, 15.379], [8.803, 3.342, 19.668], [10.487, 7.002, 15.712], [2.303, 3.764, 15.226], [5.696, 9.418, 17.988], [3.306, 0.842, 18.517], [8.011, 8.917, 15.046], [9.45, 3.092, 16.262], [6.525, 8.326, 11.924], [7.847, 2.644, 15.088], [1.965, 7.222, 17.618], [0.588, 0.4, 13.0], [9.159, 7.388, 14.181], [4.762, 8.89, 15.261], [8.721, 9.901, 18.122], [10.443, 8.233, 12.865], [4.485, 0.481, 15.24], [9.399, 2.112, 12.179], [5.726, 4.03, 15.696], [8.347, 0.556, 15.17], [2.414, 7.808, 15.278]]}, "structure_after_r2SCAN": {"cell_angstrom": [10.5, 10.5, 29.0], "elements": "O O O O O O Si O Si Si Si O O O O O Si Si Si O O O O O O Si Si Si O O O Si O O O O Si O O O O Si O O O O Si Si O O Si Si O O Si O O O O O Si Si Si Si O O O Si O O O Si O O Hf O O Hf Hf Hf O O O Hf O O O O Hf O O O Hf O O Hf O O O O Hf O Hf O O Hf O O O O O O Hf Hf Hf O Hf Hf O O O Hf Hf O Hf O O O Hf O Hf O O O O O O O O Hf Hf O O Hf O In O In O In O O O O In O O O In O Sr In Sr", "tags": "0100011001001011101011011001110111101000011011110111000011000001101010102222111211211221221221212221112212222111221111111222111212112121212222111111111111111111111", "positions_angstrom": [[2.609, 7.785, 8.265], [5.777, 5.548, 11.584], [5.663, 5.964, 8.482], [4.306, 8.141, 6.317], [8.296, 1.01, 6.153], [5.787, 0.213, 12.519], [9.766, 0.466, 12.07], [8.242, 5.737, 7.477], [5.286, 4.387, 8.416], [9.117, 3.448, 11.462], [10.488, 8.053, 6.431], [6.395, 3.799, 7.406], [2.018, 3.601, 12.937], [2.153, 3.563, 5.697], [5.414, 3.662, 9.825], [1.515, 9.876, 9.077], [1.245, 4.627, 12.015], [8.825, 5.439, 5.99], [1.291, 8.275, 9.017], [3.838, 4.085, 7.754], [4.731, 1.031, 10.252], [1.709, 6.156, 12.421], [0.274, 1.742, 5.987], [7.522, 3.639, 11.493], [2.426, 10.088, 14.684], [6.728, 1.001, 6.484], [0.624, 3.317, 6.231], [2.153, 10.264, 13.12], [7.572, 6.778, 9.879], [10.017, -0.036, 10.584], [6.477, 1.127, 8.111], [5.729, 0.253, 9.24], [3.238, 4.856, 15.738], [6.918, 10.165, 10.198], [5.13, 2.822, 12.215], [6.797, 8.0, 7.501], [0.615, 3.417, 9.38], [1.538, 8.068, 5.913], [9.853, 0.628, 8.181], [2.889, 5.972, 6.242], [6.051, 10.086, 6.06], [1.217, 7.668, 12.029], [1.173, 1.901, 9.618], [4.785, 4.361, 5.337], [3.226, 0.806, 12.42], [1.459, 4.388, 10.378], [4.666, 1.257, 11.863], [0.418, 0.504, 9.363], [9.567, 6.902, 5.693], [9.565, 3.426, 9.896], [6.897, 9.759, 11.762], [7.01, 6.682, 11.436], [9.976, 4.324, 5.661], [4.895, 9.647, 8.381], [7.15, 6.618, 8.294], [6.222, 2.207, 5.5], [6.134, 5.91, 16.201], [0.996, 7.633, 10.438], [7.487, 4.775, 5.228], [0.604, 3.731, 7.785], [3.409, 4.463, 6.22], [5.507, 8.925, 7.063], [6.265, 3.812, 5.786], [5.956, 3.945, 11.305], [2.345, 8.806, 12.375], [0.049, 7.833, 8.082], [10.102, 4.499, 12.217], [2.859, 7.511, 6.681], [8.067, 6.179, 12.496], [9.984, 9.557, 6.082], [8.357, 10.143, 12.516], [9.77, 0.587, 6.574], [8.476, 2.678, 21.34], [1.484, 7.929, 21.347], [6.727, 9.342, 21.826], [3.227, 0.283, 23.354], [10.13, 1.231, 19.416], [1.507, 7.654, 19.097], [1.315, 2.505, 19.247], [4.978, 1.43, 22.928], [0.133, 3.727, 15.616], [9.857, 0.286, 15.769], [3.232, 7.974, 23.306], [-0.326, -0.114, 17.847], [6.708, 9.138, 19.721], [1.48, 5.207, 21.538], [6.73, 5.533, 23.35], [-0.234, 9.021, 19.591], [6.728, 4.092, 21.824], [1.479, 2.679, 21.343], [1.428, 3.912, 17.802], [4.982, 2.676, 21.342], [3.228, 9.342, 21.829], [6.36, -0.351, 15.902], [8.478, 7.927, 21.344], [6.099, 7.892, 15.812], [-0.27, 5.533, 23.352], [4.977, -0.045, 21.54], [6.729, 0.284, 23.35], [5.076, 3.858, 17.681], [6.915, 5.059, 17.93], [6.663, 6.55, 19.263], [8.478, 1.43, 22.925], [3.23, 2.725, 23.3], [3.515, 6.54, 18.965], [1.481, 6.678, 22.93], [1.479, -0.043, 21.539], [-0.272, 0.285, 23.352], [3.23, 5.531, 23.35], [3.271, 3.898, 19.639], [8.506, 6.295, 17.575], [10.134, 3.748, 19.716], [-0.271, 9.344, 21.828], [3.229, 4.092, 21.824], [8.596, 7.656, 19.156], [1.428, 9.021, 17.579], [4.865, 2.446, 19.229], [3.147, 4.922, 17.772], [4.771, 0.776, 17.621], [1.321, 1.179, 17.609], [-0.156, 6.526, 19.137], [4.98, 6.679, 22.926], [1.479, 1.43, 22.928], [-0.272, 7.975, 23.303], [5.038, 7.746, 19.345], [3.13, 1.443, 19.585], [6.827, 3.876, 19.656], [8.479, -0.046, 21.538], [-0.158, 5.344, 17.21], [4.977, 7.927, 21.341], [6.708, -0.138, 18.038], [8.356, 1.131, 17.657], [4.98, 5.204, 21.535], [6.6, 1.366, 19.404], [6.726, 7.976, 23.3], [8.495, 3.759, 17.489], [6.729, 2.726, 23.302], [3.27, 9.0, 19.675], [-0.274, 2.726, 23.299], [-0.272, 4.094, 21.825], [8.479, 6.679, 22.929], [8.48, 5.206, 21.538], [3.788, 2.069, 15.068], [8.478, 2.505, 19.259], [10.348, 6.408, 15.521], [2.071, 3.273, 14.984], [5.413, 8.581, 17.589], [2.927, -0.056, 18.182], [7.742, 8.297, 14.688], [9.17, 2.361, 15.904], [6.515, 8.2, 11.857], [7.547, 1.991, 14.738], [1.646, 6.387, 17.41], [0.615, 0.299, 12.924], [9.144, 6.934, 14.006], [4.474, 8.39, 14.954], [8.413, 9.063, 17.721], [10.476, 8.06, 12.941], [4.368, 0.128, 15.355], [9.372, 2.01, 12.154], [5.48, 3.69, 15.036], [8.07, -0.091, 14.787], [2.106, 7.54, 15.282]]}, "run_times": ["melt and quench of 2 cells with the learned potential PET-MAD, 64 runs (163 atoms): 2,027 to 4,912 s each on 4 vCPUs (AMD EPYC, Intel Xeon).", "r²SCAN relaxation, 127 runs (163 atoms): 136 to 1,043 s each on 16 vCPUs (AMD EPYC, Intel Xeon).", "HSE06 single point, 4 runs (163 atoms): 420 to 833 s each on 16 vCPUs (AMD EPYC, Intel Xeon)."]}